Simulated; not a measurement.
{"formula": "Y3MgRh4", "space_group": "R-3m", "property": "plasma frequency and Fermi velocity", "method": {"name": "r²SCAN", "program": "The DFT code and BoltzTraP2 26.3.1", "known_error": "In our tests on 28 metals, its plasma frequencies missed the measured ones by 13% in the median and were mostly too high, most of all in the magnets Fe and FeSn, at 1.7 and 2.6 times the measured."}, "notes": ["BoltzTraP2 interpolated the bands from 1030 irreducible k-points. The sums over the Fermi surface are at 300 K, without spin–orbit coupling. The plasma frequency is Drude's, unscreened. All electrons are taken to have one mean free path λ, which isn't calculated. Correlations that make electrons heavier are left out."], "structure": {"cell": {"a": 4.734, "c": 23.117}, "sites": [["Y", "3a", 0, 0, 0], ["Y", "6c", 0, 0, 0.2444], ["Mg", "3b", 0, 0, 0.5], ["Rh", "6c", 0, 0, 0.1246], ["Rh", "6c", 0, 0, 0.3764]], "relaxed_in": "r²SCAN", "starting_structure": "a calculated one from the Alexandria database"}, "values": {"plasma_frequency_eV": 4.94, "rms_fermi_velocity_1e5_m_per_s": 7.31, "resistivity_times_mean_free_path_1e-16_ohm_m2": 15.5, "lowest_plasma_frequency_eV": 4.86, "highest_plasma_frequency_eV": 5.1, "resistivity_times_mean_free_path_along_best_axis_1e-16_ohm_m2": 14.5, "resistivity_times_mean_free_path_along_worst_axis_1e-16_ohm_m2": 16.1}, "ground_state": {"method": "r²SCAN", "program": "dft", "energy_above_hull_meV_per_atom": 0, "magnetic_order": "none"}, "notes_on_the_results": {"notes": ["The plasma frequency is 4.86 eV in the ab plane and 5.10 along c, with a root mean square of 4.94. On their own k-mesh, these sums have 0.33 states per eV and atom at the Fermi level.", "The resistivity times λ is 16.1 × 10⁻¹⁶ Ω m² in the ab plane and 14.5 along c, with a harmonic mean of 15.5."]}, "run_times": {"this_property": ["r²SCAN single point with band energies, 2 runs (8 atoms, 338 k-points): 14 s (bands at 58 k-points) and 16 s (bands at 144 k-points) on 4 vCPUs (AMD EPYC).", "r²SCAN single point with band energies, 5 runs (8 atoms, 338 k-points): from 11 s (bands at 320 k-points) to 20 s (bands at 1,030 k-points) on 16 vCPUs (AMD EPYC), summing to 72 s.", "BoltzTraP2, band interpolation and Boltzmann transport, 4 runs (8 atoms, 5 bands): from 6 s (58 irreducible k-points) to 12 s (1,030 irreducible k-points) on 4 vCPUs (Intel Xeon), summing to 35 s.", "Together these used 24 vCPU-minutes."]}}